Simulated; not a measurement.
{"formula": "CaSiO3", "space_group": "Pm-3m", "property": "phonon spectrum", "method": {"name": "harmonic phonons by finite displacements in r²SCAN", "program": "Our DFT code for the forces and phonopy 4.13 for the interpolation, with our own scripts for the force constants and sums", "known_error": "In our tests of r²SCAN, 11 of 136 crystals with a measured structure had an imaginary mode, and in 7 crystals whose lowest mode was at 20i to 73i cm⁻¹, VASP's lay within 9 cm⁻¹ of it."}, "notes": ["The force constants are from frozen waves at 14 distinct wavevectors, on a superlattice that is at least 20 Å across.", "The LO–TO splitting is from Born charges and ε∞ found by perturbation theory in our DFT code with r²SCAN.", "The optical frequencies at Γ are without the shift of the longitudinal modes.", "The zone's boundary is listed only where a wave doubles the cell.", "The dispersion's lines are in the reciprocal axes of the conventional cell, and run from Γ up to the wave that doubles the primitive cell. A point with * is interpolated, which is least sure for the lowest branches, and can make a real mode imaginary. At ζ = 0 the longitudinal modes have their shift for that direction.", "A negative frequency is an imaginary one.", "The remaining notes are on the crystal's structure and ground state.", "The gap in r²SCAN is typically 20 to 30% too narrow, by our tests."], "caution": "Some of these results are doubtful; see the notes after them.", "values": {"has_imaginary_modes": true, "most_imaginary_frequency_cm-1": -99, "most_imaginary_at": "R", "highest_frequency_cm-1": 930, "optical_frequencies_at_gamma_cm-1": [234, 234, 234, 361, 361, 361, 418, 418, 418, 739, 739, 739], "highest_longitudinal_frequency_at_gamma_cm-1": 900, "frequencies_at_zone_boundary_cm-1": {"R": [-99, -99, -99, 235, 235, 235, 466, 466, 556, 556, 556, 601, 601, 601, 930], "M": [4, 192, 201, 201, 371, 371, 373, 418, 418, 483, 585, 654, 654, 707, 877], "X": [194, 194, 258, 258, 300, 370, 394, 409, 409, 413, 413, 718, 724, 724, 805]}, "dispersion_cm-1": {"(ζ, 0, 0)": {"ζ = 0": [0, 0, 0, 234, 234, 295, 361, 361, 361, 418, 418, 645, 739, 739, 900], "ζ = 1/8*": [83, 83, 110, 236, 236, 310, 366, 366, 366, 420, 420, 649, 737, 737, 891], "ζ = 1/4": [147, 147, 204, 245, 245, 342, 379, 380, 380, 418, 418, 664, 732, 732, 868], "ζ = 3/8*": [182, 182, 255, 255, 272, 366, 390, 398, 398, 415, 415, 693, 727, 727, 832], "ζ = 1/2": [194, 194, 258, 258, 300, 370, 394, 409, 409, 413, 413, 718, 724, 724, 805]}, "(ζ, ζ, 0)": {"ζ = 0": [0, 0, 0, 234, 234, 295, 361, 361, 361, 418, 418, 645, 739, 739, 900], "ζ = 1/8*": [81, 115, 169, 239, 243, 294, 351, 370, 390, 421, 446, 651, 715, 735, 898], "ζ = 1/4": [140, 180, 239, 241, 284, 324, 331, 392, 419, 460, 522, 650, 660, 725, 893], "ζ = 3/8*": [137, 192, 203, 218, 345, 346, 363, 411, 419, 532, 542, 627, 661, 713, 883], "ζ = 1/2": [4, 192, 201, 201, 371, 371, 373, 418, 418, 483, 585, 654, 654, 707, 877]}, "(ζ, ζ, ζ)": {"ζ = 0": [0, 0, 0, 234, 234, 295, 361, 361, 361, 418, 418, 645, 739, 739, 900], "ζ = 1/8": [108, 108, 208, 243, 243, 287, 336, 391, 391, 449, 449, 651, 713, 713, 906], "ζ = 1/4": [170, 170, 214, 234, 234, 260, 415, 459, 459, 517, 517, 639, 639, 649, 919], "ζ = 3/8": [122, 124, 124, 216, 226, 226, 514, 514, 519, 529, 529, 588, 588, 624, 928], "ζ = 1/2": [-99, -99, -99, 235, 235, 235, 466, 466, 556, 556, 556, 601, 601, 601, 930]}}, "density_of_states": {"bin_width_cm-1": 50, "percent_of_modes": [0, 1, 3, 10, 15, 7, 6, 5, 10, 8, 8, 2, 6, 8, 4, 0, 0, 4, 3], "percent_imaginary": 0.3}, "mean_frequency_cm-1": null, "zero_point_energy_meV_per_atom": null, "vibrational_entropy_J_per_K_mol_atoms": null, "isochoric_heat_capacity_J_per_K_mol_atoms": null}, "structure": {"cell": {"a": 3.571}, "sites": [["Ca", "1a", 0, 0, 0], ["Si", "1b", 0.5, 0.5, 0.5], ["O", "3c", 0, 0.5, 0.5]], "relaxed_in": "r²SCAN", "starting_structure": "a calculated one from the Materials Project"}, "ground_state": {"method": "r²SCAN", "program": "our DFT code", "energy_above_hull_meV_per_atom": 195, "magnetic_order": "none"}, "notes_on_the_results": {"notes": ["There are imaginary modes at 2 of the 14 wavevectors that were calculated. The lowest calculated mode is 99i cm⁻¹ at R. It has 100% of its kinetic energy on O. O moves furthest. So the crystal would distort at 0 K, unless zero-point motion prevents it. Heat can make such a structure stable, which harmonic phonons can't show.", "The sums over the modes don't count as values, since they need every mode to be real. With every imaginary mode, which is 0.3% of all, taken as a real one of the same size, the sums over the zone give a mean frequency of 433 cm⁻¹, a zero-point energy of 80.4 meV per atom, and at 298 K an entropy of 14.7 and a heat capacity of 17.4 J/(K·mol of atoms). The lowest gap in the spectrum runs from 739 to 805 cm⁻¹.", "The remaining notes are on the crystal's structure and ground state.", "The crystal lies 195 meV per atom above another structure of this formula, a measured one (COD 9005777) in space group P-1."]}, "run_times": {"this_property": ["Our DFT code, r²SCAN single point, 15 runs: from 3 s (5 atoms, 8×8×8 k-mesh) to 91 s (40 atoms, 64 k-points) on 4 vCPUs, summing to 6.1 min.", "Our DFT code, r²SCAN single point, 24 runs: from 7 s (20 atoms, 128 k-points) to 37 s (40 atoms, 64 k-points) on 16 vCPUs, summing to 6.2 min.", "Our DFT code, r²SCAN DFPT permittivity and Born charges with their ground state (5 atoms, 256 k-points, further k-points of its own for the field's response): 12 s on 4 vCPUs (AMD EPYC 7R43).", "phonopy, phonon spectrum and thermal properties from given force constants (5 atoms): 2 s on 4 vCPUs (Intel Xeon).", "phonopy, phonon density of states from given force constants (5 atoms): 6 s on 4 vCPUs (AMD EPYC).", "phonopy, phonon dispersion from given force constants (5 atoms): 2 s on 4 vCPUs (Intel Xeon).", "Together these used 2.1 vCPU-hours."]}}